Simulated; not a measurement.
{"material": "amorphous Al₀.₆Ga₀.₄O₁.₅ on monolayer MoS₂", "family": "amorphous insulators on monolayer channels", "design": {"channel": "MoS2", "host": "Al", "guest": "Ga", "share": 0.4, "nitrogen": 0}, "what": "one periodic stack of amorphous Al₀.₆Ga₀.₄O₁.₅ and monolayer MoS₂, with two interfaces", "formula": "Al32Ga22Mo12H8O85S24", "method": "A stack is periodic, with one perfect trigonal prismatic sheet of 12 formula units between the two faces of a film of the insulator. The film was melted and quenched alone by the learned potential PET-MAD, with every mass set to 25 u, and four hydrogens on each face, which extra anions balance (two H₂O in an oxide). Restraints kept it within 21 Å, the anions apart, and each hydrogen on an anion near its face. That potential, with D3's dispersion, laid the sheet on the film and set the stack's height. Then r²SCAN+rVV10 relaxed its atoms for up to about eight steps at Γ, and r²SCAN at one other k-point lined up the sheet and the film's middle by the potentials at their atoms. The insulator's edges are medians over 6 cells of the glass alone, which PET-MAD quenched and r²SCAN relaxed. They are from PBE0 with 1/ε∞ of exact exchange, in one snapshot of PET-MAD's zero-point and 300 K vibrations. The sheet is cut from the 2H crystal, as r²SCAN+rVV10 relaxes that. Its edges are the free sheet's in HSE06, each moved as spin–orbit coupling moves r²SCAN's. The code is our DFT code, but for the crystal, the spin–orbit shifts and the glass's ε∞, which are VASP's.", "check_against_measurements": {"summary": "This method failed its check, against 20 barriers for holes by photoemission on MoS₂ and WS₂ of one or more layers. A change of insulator was 1.31 eV off (root mean square), where 0.5 was allowed and predicting no change gives 1.28. The values were 1.0 eV off, and the worst, one each of TiO₂ and ZnO, 2.5 eV. Three changes of channel on silica were 0.95 eV off, against 0.57. Six conduction edges by internal photoemission were from 0.4 eV too low to 1.4 eV too high. These figures are from before hydrogen was tethered to the anions in the melt. The channel's gap, which the barrier for electrons subtracts, is unchecked, as are the density, the permittivity and the bonds.", "properties": {}}, "caveats": ["The barriers rest on the dipoles of the film's faces, which the potential and the assumed amount of hydrogen set, and the standard errors leave that out. The potential feels no long-range field, and nothing keeps a film unpolarised. So a stack's barriers are for the film's middle, between faces whose own can differ by 2 eV. An insulator that is grown on a sheet may meet it quite differently, and its screening of the sheet's gap isn't included.", "A stack has a gap if r²SCAN gives it over 0.3 eV at its one k-point. The others are averaged in, and the mean is unsound if they are the majority.", "By our own rule, a cell is partly crystallised if its cations' strongest Bragg peak is over half a perfect crystal's. Glassy ones have 0.15 to 0.4 of it, and some lie between.", "The hybrid's gaps of these glasses can miss those of real films by about 2 eV either way. Silica's is 9.9 eV against a measured 8.9 (Afanas'ev and Stesmans, 2000).", "The quick quench leaves defects in some films, such as molecules of water, or silicon with under four anions."], "against_photoemission": "This very pair wasn't compared. In the check's Al₂O₃ on monolayer MoS₂, the insulator's conduction edge over the channel's valence edge is 0.31 eV above one group's measured value, and the barrier for holes is 0.61 eV below one group's measured value. In the check's Al₂O₃ on multilayer MoS₂, the barrier for holes is within 0.1 eV of the median of 2 series of measurements (whose values span 0.0 eV). In the check's Al₀.₇₁Hf₀.₂₉O₁.₆₅ on multilayer MoS₂, the barrier for holes is 0.25 eV below one group's measured value. This design may miss by another amount.", "this_stack": {"electron_barrier_ev": 0.894, "hole_barrier_ev": 3.105, "r2scan_gap_at_one_k_point_ev": 1.965}, "mean_of_all_stacks": {"electron_barrier_ev": 1.275, "hole_barrier_ev": 2.723, "percent_with_a_gap": 100.0}, "partly_crystallised": false, "strongest_bragg_peak_of_the_cations": 0.171, "closest_pair_across_without_hydrogen": {"atoms": "S–O", "angstrom": 2.94}, "hydrogens_on_no_anion": 0, "oxygens_with_two_or_more_hydrogens": 0, "quench_ps": 15.0, "structure_from_learned_potential": {"lattice_angstrom": [[11.0, 0.0, 0.0], [-5.5, 9.526, 0.0], [0.0, 0.0, 26.187]], "sites_fractional": [["Mo", 0.168, 0.6687, 0.0602], ["S", 0.8336, 0.3343, 0.0011], ["S", 0.8345, 0.3349, 0.1195], ["Mo", 0.3352, 0.002, 0.0603], ["S", 0.0013, 0.669, 0.001], ["S", 0.0013, 0.6689, 0.1197], ["Mo", 0.1677, 0.1683, 0.0606], ["S", 0.8338, 0.8347, 0.0012], ["S", 0.8347, 0.836, 0.1198], ["Mo", 0.3354, 0.502, 0.0613], ["S", 0.0017, 0.1683, 0.001], ["S", 0.9998, 0.1689, 0.1194], ["Mo", 0.5015, 0.8353, 0.0602], ["S", 0.1696, 0.5018, 0.0014], ["S", 0.167, 0.5018, 0.1199], ["Mo", 0.5018, 0.335, 0.0615], ["S", 0.1682, 0.0022, 0.0011], ["S", 0.1682, 0.001, 0.1193], ["Mo", 0.6683, 0.6692, 0.0607], ["S", 0.3361, 0.3355, 0.0029], ["S", 0.334, 0.3346, 0.1208], ["Mo", 0.834, 0.0014, 0.0602], ["S", 0.5013, 0.6679, 0.0014], ["S", 0.5023, 0.67, 0.1199], ["Mo", 0.6671, 0.1674, 0.0604], ["S", 0.3347, 0.8355, 0.0009], ["S", 0.335, 0.8354, 0.1195], ["Mo", 0.8348, 0.5019, 0.0603], ["S", 0.501, 0.1693, 0.0012], ["S", 0.5012, 0.1675, 0.1201], ["Mo", 0.0006, 0.835, 0.0602], ["S", 0.6676, 0.5019, 0.0016], ["S", 0.6692, 0.5033, 0.1201], ["Mo", 0.001, 0.3348, 0.06], ["S", 0.6676, 0.0016, 0.0009], ["S", 0.6677, 0.0014, 0.1197], ["O", 0.2941, 0.1425, 0.646], ["Ga", 0.8757, 0.4619, 0.6353], ["O", 0.774, 0.0335, 0.5735], ["O", 0.0026, 0.465, 0.5003], ["Al", 0.6399, 0.6406, 0.6051], ["O", 0.8865, 0.5217, 0.3331], ["Ga", 0.1087, 0.1199, 0.6578], ["O", 0.9088, 0.0806, 0.787], ["O", 0.6408, 0.0119, 0.3701], ["O", 0.3262, 0.8175, 0.6464], ["O", 0.9707, 0.6353, 0.5906], ["O", 0.3678, 0.8225, 0.4005], ["O", 0.4394, 0.3342, 0.7201], ["Ga", 0.2354, 0.2276, 0.2617], ["Ga", 0.4095, 0.5484, 0.523], ["Al", 0.5295, 0.1396, 0.8201], ["O", 0.1082, 0.8892, 0.6695], ["Ga", 0.0105, 0.4125, 0.7314], ["Al", 0.2242, 0.4808, 0.7969], ["O", 0.0395, 0.5102, 0.6702], ["O", 0.8867, 0.169, 0.3996], ["O", 0.8412, 0.9552, 0.3326], ["Ga", 0.0942, 0.5844, 0.8532], ["O", 0.1549, 0.7676, 0.8415], ["O", 0.2737, 0.4002, 0.5561], ["O", 0.673, 0.5338, 0.5632], ["O", 0.2861, 0.3255, 0.8981], ["O", 0.8662, 0.7741, 0.3912], ["O", 0.8225, 0.2289, 0.3011], ["Al", 0.8076, 0.0944, 0.34], ["Al", 0.2516, 0.6618, 0.6899], ["Al", 0.2505, 0.099, 0.4441], ["Al", 0.0908, 0.8828, 0.8443], ["Al", 0.0762, 0.6, 0.3405], ["Al", 0.1164, 0.2317, 0.5415], ["O", 0.6898, 0.2585, 0.3979], ["O", 0.2057, 0.3203, 0.6597], ["O", 0.4142, 0.2103, 0.4065], ["Ga", 0.9526, 0.7662, 0.6301], ["Al", 0.5904, 0.3174, 0.4291], ["O", 0.0926, 0.089, 0.4111], ["Al", 0.9879, 0.9353, 0.3673], ["O", 0.6595, 0.02, 0.724], ["O", 0.7063, 0.7959, 0.7284], ["O", 0.0298, 0.3171, 0.5817], ["O", 0.4685, 0.8915, 0.5526], ["Ga", 0.3122, 0.8945, 0.5279], ["O", 0.0227, 0.863, 0.7795], ["Al", 0.275, 0.3326, 0.7236], ["O", 0.9797, 0.8372, 0.8957], ["O", 0.4018, 0.0077, 0.3208], ["O", 0.2793, 0.3569, 0.7948], ["O", 0.6014, 0.5573, 0.6623], ["Ga", 0.7533, 0.3271, 0.331], ["O", 0.0411, 0.4404, 0.8015], ["O", 0.7312, 0.1731, 0.5005], ["O", 0.7042, 0.3504, 0.6675], ["Al", 0.4398, 0.7706, 0.6088], ["O", 0.406, 0.9747, 0.8017], ["Al", 0.9959, 0.6187, 0.5231], ["O", 0.0358, 0.9056, 0.3031], ["Al", 0.3024, 0.2511, 0.8426], ["O", 0.6374, 0.1611, 0.8716], ["O", 0.6301, 0.3603, 0.4913], ["O", 0.1702, 0.7344, 0.4967], ["Al", 0.1895, 0.4246, 0.6142], ["Ga", 0.0469, 0.0448, 0.7816], ["Al", 0.5787, 0.8376, 0.7142], ["O", 0.4856, 0.2609, 0.5853], ["Al", 0.8411, 0.0806, 0.7284], ["O", 0.5221, 0.6792, 0.5691], ["O", 0.568, 0.7198, 0.3927], ["O", 0.1665, 0.7587, 0.3011], ["O", 0.1681, 0.0731, 0.8374], ["Al", 0.2113, 0.8172, 0.4285], ["O", 0.8887, 0.6551, 0.4859], ["O", 0.161, 0.9123, 0.3849], ["O", 0.2758, 0.1303, 0.3104], ["O", 0.5979, 0.8427, 0.645], ["O", 0.9092, 0.0411, 0.6711], ["Ga", 0.7973, 0.6149, 0.3586], ["O", 0.666, 0.6203, 0.3107], ["O", 0.805, 0.36, 0.5727], ["O", 0.6757, 0.5384, 0.771], ["O", 0.5309, 0.5429, 0.4755], ["O", 0.6257, 0.2447, 0.7656], ["Al", 0.6468, 0.0001, 0.5305], ["O", 0.4624, 0.2629, 0.8263], ["O", 0.8812, 0.6708, 0.6936], ["Al", 0.2099, 0.9392, 0.3184], ["O", 0.5272, 0.8059, 0.2963], ["O", 0.1699, 0.5251, 0.3208], ["O", 0.6531, 0.4887, 0.4026], ["Al", 0.7064, 0.6392, 0.7175], ["O", 0.3395, 0.6217, 0.473], ["Ga", 0.3127, 0.9767, 0.6506], ["Ga", 0.3116, 0.7924, 0.7904], ["O", 0.8599, 0.2496, 0.7133], ["O", 0.4046, 0.7459, 0.7345], ["O", 0.58, 0.3287, 0.3146], ["Ga", 0.706, 0.5641, 0.4931], ["O", 0.6265, 0.9297, 0.4683], ["Ga", 0.4815, 0.7801, 0.4386], ["Ga", 0.7145, 0.1138, 0.4326], ["O", 0.396, 0.4436, 0.3515], ["Al", 0.2206, 0.4184, 0.3482], ["Al", 0.5612, 0.3647, 0.7712], ["O", 0.1026, 0.634, 0.4065], ["Ga", 0.1467, 0.5307, 0.453], ["Al", 0.4336, 0.1758, 0.3403], ["Al", 0.781, 0.9401, 0.6249], ["O", 0.2853, 0.6338, 0.8322], ["Ga", 0.6635, 0.7889, 0.329], ["O", 0.3069, 0.9806, 0.4668], ["O", 0.8121, 0.7993, 0.6072], ["Al", 0.515, 0.4518, 0.2988], ["Al", 0.6633, 0.1856, 0.7081], ["O", 0.1622, 0.389, 0.4137], ["Al", 0.044, 0.7795, 0.7264], ["O", 0.0983, 0.1034, 0.5852], ["O", 0.2135, 0.4795, 0.7289], ["Al", 0.9018, 0.2929, 0.5342], ["O", 0.0903, 0.0923, 0.2268], ["Al", 0.0401, 0.2104, 0.4311], ["O", 0.3018, 0.5982, 0.6308], ["Ga", 0.495, 0.2792, 0.6603], ["O", 0.2584, 0.9643, 0.5777], ["O", 0.1628, 0.7188, 0.7375], ["O", 0.1203, 0.2643, 0.3091], ["Ga", 0.2894, 0.1451, 0.5714], ["O", 0.9882, 0.4916, 0.9065], ["Al", 0.6475, 0.3591, 0.558], ["O", 0.2418, 0.1814, 0.502], ["O", 0.1524, 0.1469, 0.7282], ["Ga", 0.5133, 0.5382, 0.4057], ["Ga", 0.4715, 0.895, 0.3395], ["O", 0.4951, 0.1084, 0.6745], ["O", 0.3977, 0.3855, 0.2499], ["O", 0.9987, 0.2169, 0.494], ["H", 0.0274, 0.9574, 0.2739], ["H", 0.2213, 0.7397, 0.2769], ["H", 0.112, 0.0727, 0.1931], ["H", 0.0538, 0.2817, 0.2906], ["H", 0.36, 0.4189, 0.906], ["H", 0.678, 0.1019, 0.8722], ["H", 0.9455, 0.8995, 0.904], ["H", 0.9149, 0.4008, 0.895]]}, "structure_after_r2scan": {"lattice_angstrom": [[11.0, 0.0, 0.0], [-5.5, 9.526, 0.0], [0.0, 0.0, 26.187]], "sites_fractional": [["Mo", 0.174, 0.6721, 0.0648], ["S", 0.8399, 0.3383, 0.0052], ["S", 0.8414, 0.339, 0.1244], ["Mo", 0.3418, 0.0057, 0.0646], ["S", 0.0075, 0.672, 0.0049], ["S", 0.0077, 0.6724, 0.1244], ["Mo", 0.1739, 0.1722, 0.0646], ["S", 0.8399, 0.838, 0.0053], ["S", 0.8418, 0.8397, 0.1244], ["Mo", 0.3412, 0.5056, 0.0662], ["S", 0.0079, 0.1725, 0.0046], ["S", 0.0067, 0.1733, 0.1237], ["Mo", 0.5078, 0.8386, 0.0651], ["S", 0.1765, 0.506, 0.0055], ["S", 0.173, 0.5054, 0.1248], ["Mo", 0.508, 0.3385, 0.0661], ["S", 0.1746, 0.0057, 0.0048], ["S", 0.1744, 0.0045, 0.1234], ["Mo", 0.6742, 0.672, 0.0654], ["S", 0.3431, 0.3401, 0.007], ["S", 0.3392, 0.3368, 0.1254], ["Mo", 0.8408, 0.0057, 0.0646], ["S", 0.5071, 0.671, 0.0058], ["S", 0.5083, 0.6729, 0.1253], ["Mo", 0.6741, 0.1719, 0.065], ["S", 0.3413, 0.8386, 0.0051], ["S", 0.3409, 0.8387, 0.1244], ["Mo", 0.8413, 0.5057, 0.0648], ["S", 0.5081, 0.1733, 0.0054], ["S", 0.5076, 0.1708, 0.1251], ["Mo", 0.0072, 0.8381, 0.0644], ["S", 0.6734, 0.5049, 0.0058], ["S", 0.6754, 0.5059, 0.1252], ["Mo", 0.0077, 0.3394, 0.0644], ["S", 0.6737, 0.0053, 0.0051], ["S", 0.6747, 0.0054, 0.1246], ["O", 0.293, 0.1482, 0.6449], ["Ga", 0.8775, 0.4582, 0.632], ["O", 0.7728, 0.03, 0.5707], ["O", 0.0014, 0.4653, 0.4984], ["Al", 0.6417, 0.6419, 0.6033], ["O", 0.885, 0.521, 0.333], ["Ga", 0.1076, 0.1248, 0.6562], ["O", 0.9076, 0.0791, 0.7847], ["O", 0.642, 0.0136, 0.3674], ["O", 0.3335, 0.8259, 0.6458], ["O", 0.9723, 0.6359, 0.5881], ["O", 0.3683, 0.8251, 0.4003], ["O", 0.4368, 0.3379, 0.72], ["Ga", 0.2311, 0.223, 0.2605], ["Ga", 0.4044, 0.5461, 0.5239], ["Al", 0.5196, 0.1358, 0.8185], ["O", 0.1111, 0.8865, 0.6679], ["Ga", 0.0213, 0.4298, 0.7302], ["Al", 0.2264, 0.4816, 0.7977], ["O", 0.0471, 0.4929, 0.6606], ["O", 0.8877, 0.1673, 0.3986], ["O", 0.8429, 0.956, 0.331], ["Ga", 0.0987, 0.5859, 0.8542], ["O", 0.1546, 0.7655, 0.8379], ["O", 0.2635, 0.4073, 0.5578], ["O", 0.6774, 0.5399, 0.5601], ["O", 0.2696, 0.3121, 0.898], ["O", 0.8555, 0.7736, 0.3893], ["O", 0.8248, 0.2312, 0.3], ["Al", 0.8106, 0.0955, 0.3382], ["Al", 0.269, 0.6732, 0.6898], ["Al", 0.2544, 0.1086, 0.4455], ["Al", 0.0838, 0.8755, 0.8419], ["Al", 0.0748, 0.5978, 0.3389], ["Al", 0.1124, 0.2393, 0.5435], ["O", 0.6906, 0.2595, 0.3965], ["O", 0.1951, 0.3225, 0.6603], ["O", 0.4137, 0.21, 0.405], ["Ga", 0.9548, 0.7661, 0.6282], ["Al", 0.5901, 0.3168, 0.4276], ["O", 0.0944, 0.0862, 0.4112], ["Al", 0.9899, 0.9313, 0.3665], ["O", 0.6665, 0.0277, 0.7203], ["O", 0.7039, 0.7872, 0.7254], ["O", 0.0187, 0.3145, 0.5813], ["O", 0.4669, 0.8911, 0.5501], ["Ga", 0.3103, 0.8969, 0.5262], ["O", 0.0193, 0.857, 0.7764], ["Al", 0.2703, 0.3314, 0.7233], ["O", 0.9695, 0.8156, 0.8922], ["O", 0.3984, 0.0032, 0.3202], ["O", 0.2712, 0.3508, 0.7945], ["O", 0.6036, 0.5484, 0.6588], ["Ga", 0.7519, 0.3265, 0.3292], ["O", 0.0451, 0.4462, 0.8013], ["O", 0.7297, 0.1722, 0.498], ["O", 0.7095, 0.3543, 0.6661], ["Al", 0.4428, 0.774, 0.6072], ["O", 0.3962, 0.9751, 0.7958], ["Al", 0.9939, 0.619, 0.5203], ["O", 0.032, 0.9007, 0.3012], ["Al", 0.2925, 0.2437, 0.8424], ["O", 0.6139, 0.1474, 0.8726], ["O", 0.6259, 0.3584, 0.49], ["O", 0.1681, 0.7367, 0.4951], ["Al", 0.1669, 0.4318, 0.6196], ["Ga", 0.0428, 0.0388, 0.779], ["Al", 0.5873, 0.8438, 0.7133], ["O", 0.4854, 0.2721, 0.5848], ["Al", 0.8492, 0.0981, 0.7268], ["O", 0.5247, 0.6816, 0.5676], ["O", 0.5638, 0.7163, 0.3923], ["O", 0.1647, 0.7538, 0.2984], ["O", 0.1601, 0.0647, 0.8358], ["Al", 0.2081, 0.816, 0.4268], ["O", 0.8857, 0.6508, 0.4818], ["O", 0.1489, 0.897, 0.381], ["O", 0.2724, 0.1252, 0.309], ["O", 0.6003, 0.8453, 0.6437], ["O", 0.9086, 0.0488, 0.6696], ["Ga", 0.7949, 0.6134, 0.3578], ["O", 0.6639, 0.6176, 0.3099], ["O", 0.8019, 0.3611, 0.5695], ["O", 0.679, 0.5348, 0.769], ["O", 0.5237, 0.5386, 0.475], ["O", 0.6205, 0.2438, 0.7654], ["Al", 0.646, 0.9992, 0.5281], ["O", 0.4546, 0.2604, 0.8255], ["O", 0.8832, 0.6654, 0.6906], ["Al", 0.2062, 0.9332, 0.3158], ["O", 0.5282, 0.8021, 0.2964], ["O", 0.1663, 0.5203, 0.3197], ["O", 0.6508, 0.4892, 0.4025], ["Al", 0.7071, 0.6327, 0.715], ["O", 0.3361, 0.6211, 0.4731], ["Ga", 0.3164, 0.9843, 0.6495], ["Ga", 0.3121, 0.7912, 0.7906], ["O", 0.865, 0.2654, 0.7159], ["O", 0.4135, 0.7566, 0.7348], ["O", 0.5775, 0.3257, 0.3135], ["Ga", 0.7027, 0.5633, 0.4895], ["O", 0.6254, 0.9286, 0.466], ["Ga", 0.478, 0.7769, 0.4383], ["Ga", 0.7137, 0.1119, 0.4303], ["O", 0.3936, 0.44, 0.3505], ["Al", 0.2187, 0.415, 0.347], ["Al", 0.5563, 0.3637, 0.7715], ["O", 0.1042, 0.6316, 0.4049], ["Ga", 0.1457, 0.5278, 0.4516], ["Al", 0.4306, 0.1718, 0.3388], ["Al", 0.7826, 0.943, 0.6235], ["O", 0.291, 0.6361, 0.8324], ["Ga", 0.6668, 0.7886, 0.3295], ["O", 0.3005, 0.9813, 0.4646], ["O", 0.8139, 0.801, 0.6074], ["Al", 0.5135, 0.4503, 0.2975], ["Al", 0.6646, 0.1929, 0.7075], ["O", 0.1624, 0.3861, 0.4127], ["Al", 0.0448, 0.7749, 0.7241], ["O", 0.0963, 0.1051, 0.5838], ["O", 0.2214, 0.4883, 0.7294], ["Al", 0.8978, 0.2931, 0.5316], ["O", 0.0845, 0.0882, 0.2266], ["Al", 0.0402, 0.2074, 0.4309], ["O", 0.3085, 0.6034, 0.6314], ["Ga", 0.4974, 0.291, 0.6594], ["O", 0.2654, 0.9733, 0.5764], ["O", 0.1554, 0.7026, 0.7341], ["O", 0.1172, 0.2609, 0.3082], ["Ga", 0.2896, 0.1521, 0.5709], ["O", 0.007, 0.4982, 0.9103], ["Al", 0.646, 0.3634, 0.5564], ["O", 0.2473, 0.1927, 0.502], ["O", 0.1508, 0.1444, 0.7267], ["Ga", 0.5073, 0.5344, 0.4053], ["Ga", 0.4713, 0.8927, 0.3384], ["O", 0.4967, 0.1179, 0.6732], ["O", 0.3934, 0.3809, 0.2495], ["O", 0.9984, 0.2183, 0.4933], ["H", 0.0206, 0.9513, 0.2722], ["H", 0.2145, 0.733, 0.2725], ["H", 0.105, 0.0631, 0.1936], ["H", 0.0513, 0.2794, 0.2895], ["H", 0.3456, 0.3935, 0.9134], ["H", 0.6503, 0.0852, 0.8771], ["H", 0.9178, 0.8604, 0.9022], ["H", 0.9304, 0.4063, 0.9015]]}, "definitions": "The barrier for holes is the channel's valence edge less the insulator's, and that for electrons is the insulator's conduction edge less the channel's. By our own rule, the glass's valence edge passes over one filled level for every 20 anions, which in oxides usually puts it 0.2 to 0.7 eV under the highest, and with nitrogen can put it further. Its conduction edge passes over up to as many empty levels that are spread over fewer than ten atoms.", "run_times": ["r²SCAN and HSE06 on the channel in our DFT code, 2 runs (3 to 12 atoms): 8 to 30 s each on 16 vCPUs (AMD EPYC, Intel Xeon).", "melt, quench and vibrations of the glass with PET-MAD, 6 runs (125 atoms): 2,132 to 4,314 s each on 4 vCPUs (AMD EPYC).", "r²SCAN relaxation of the glass in our DFT code, 6 runs (125 atoms): 94 to 353 s each on 16 vCPUs (AMD EPYC, Intel Xeon).", "levels of the glass in our DFT code, once with HSE06 and twice with dielectric-dependent PBE0, 6 runs (125 atoms): 272 to 484 s each on 16 vCPUs (AMD EPYC, Intel Xeon).", "melt and quench of the film with PET-MAD, 16 runs (147 atoms): 997 to 3,388 s each on 4 vCPUs (AMD EPYC, Intel Xeon).", "relaxation of the sheet on the film with PET-MAD and D3, 16 runs (183 atoms): 475 to 765 s each on 4 vCPUs (AMD EPYC).", "r²SCAN+rVV10 relaxation of the stack in our DFT code, 16 runs (183 atoms): 52 to 253 s each on 16 vCPUs (AMD EPYC, Intel Xeon)."]}